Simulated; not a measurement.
{"formula": "Dy2Te4O11", "space_group": "C2/c", "property": "effective masses", "method": {"name": "r²SCAN without spin–orbit coupling or phonons, as the bare bands' conductivity masses, averaged over each edge's carriers at 300 K", "program": "Our DFT code and BoltzTraP2 26.3.1", "known_error": "We have no test with 4f electrons in the core, and in our tests against HSE06 with spin–orbit coupling, r²SCAN's mean masses were 8% off for the electrons of 12 semiconductors and 13% off for the holes of nine, which were mostly too light."}, "notes": ["A carrier's mass is the harmonic mean over directions.", "The distance to the next band is the least at one k-point, among the states within 0.1 eV of the edge.", "Spin–orbit coupling on its heavy atoms can change the masses markedly.", "Real 4f levels, which are left out, can lie within the gap, and then take the place of a band edge.", "Coordinates of k are in the reciprocal axes of the conventional cell.", "The remaining notes are on the crystal's structure and ground state.", "Dy is calculated as trivalent, with its 4f electrons held in the core, so their moment and levels are left out. Its PAW file is pslibrary's, regenerated with an added f projector that was set by agreement with VASP.", "The gap in r²SCAN is usually too narrow, but the 4f levels that are left out, above all Pr's and Tb's, can really lie inside a wide gap, and make the real one narrower still.", "The ground state's values with spin–orbit coupling are our DFT code's without it, plus the changes that VASP finds in r²SCAN, since our DFT code can't add it with our PAW files that hold 4f electrons in the core."], "structure": {"cell": {"a": 12.385, "b": 5.123, "c": 16.126, "beta": 105.69}, "sites": [["Dy", "8f", 0.1184, 0.2481, 0.0364], ["Te", "8f", 0.121, 0.2208, 0.6983], ["Te", "8f", 0.1288, 0.2191, 0.3745], ["O", "4e", 0, 0.6516, 0.25], ["O", "8f", 0.0238, 0.082, 0.5955], ["O", "8f", 0.0704, 0.39, 0.4555], ["O", "8f", 0.1466, 0.4439, 0.1669], ["O", "8f", 0.208, 0.0454, 0.9465], ["O", "8f", 0.2465, 0.0636, 0.6259]], "relaxed_in": "r²SCAN", "starting_structure": "a measured one from the Crystallography Open Database"}, "values": {"electron_mass_mₑ": 2.3, "electron_masses_by_direction_mₑ": {"at 10° from c": 1.5, "along b": 2.5, "at 10° from the normal to the bc plane": 3.9}, "electron_density_of_states_mass_mₑ": 4.3, "effective_density_of_conduction_states_at_300_K_per_cm3": 2.2e+20, "conduction_bottom_at": "near k = (1, 0.4, 0)", "distance_to_the_next_conduction_band_eV": 0.0, "hole_mass_mₑ": 2.3, "hole_masses_by_direction_mₑ": {"at 6° from c": 1.1, "along b": 4.8, "at 6° from the normal to the bc plane": 6.0}, "hole_density_of_states_mass_mₑ": 2.6, "effective_density_of_valence_states_at_300_K_per_cm3": 1.1e+20, "valence_top_at": "Γ", "distance_to_the_next_valence_band_eV": 0.15}, "ground_state": {"method": "r²SCAN", "program": "our DFT code", "energy_above_hull_meV_per_atom": 0, "magnetic_order_without_4f_moments": "none"}, "run_times": {"this_property": ["Our DFT code, r²SCAN single point with band energies, 6 runs (34 atoms, 25 k-points): from 18 s (bands at 39 k-points) to 1.8 min (bands at 320 k-points) on 16 vCPUs (AMD EPYC), summing to 6.3 min.", "Our DFT code, r²SCAN single point with band energies (34 atoms, 25 k-points, bands at 1 k-point): 18 s on 4 vCPUs (AMD EPYC).", "BoltzTraP2, band interpolation and Boltzmann transport (34 atoms, 9 bands, 662 irreducible k-points): 23 s on 4 vCPUs (Intel Xeon).", "Together these used 1.7 vCPU-hours."]}}